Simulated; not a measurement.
{"formula": "MnCo2NiGa4", "space_group": "R-3m", "property": "electric field gradients and quadrupole couplings", "method": {"name": "r²SCAN", "program": "our DFT code", "known_error": "In our tests on 74 crystals, none a known magnet or with a U, 83 quadrupole couplings lay typically 10% from the measured ones, but small ones can be far off, and in four salts with nearly degenerate d orbitals Fe's Mössbauer splittings were mostly 1.6 to 3 times too large."}, "notes": ["The gradients are for atoms at rest. Vzz is the tensor's principal value of largest size. A coupling is the size of eQVzz/h, for the isotope's tabulated quadrupole moment Q (Stone, IAEA, INDC(NDS)-0833, 2021). A site's number counts its element's sites in the structure's order.", "The gradient at Ni is less sure than the known error says. In our repeats of gradients over 0.3 × 10²¹ V/m² that passed our other checks, our DFT code's and VASP's sizes differed by over a quarter at 17 of 48 sites of Ni and 12 of 44 of Ir, against 4% of all others.", "The gradients are those of the magnetic state, whose order, uneven filling of the orbitals or slight distortion can give a site a gradient or an asymmetry that the structure's symmetry forbids. Where it makes a site's atoms differ, the largest is given. An NQR line leaves out the hyperfine field of that order, which would split it.", "The remaining notes are on the crystal's structure and ground state.", "r²SCAN puts the magnetic metals Cr, Fe and Co too low in energy beside many of their compounds, so one that has been made can seem unstable, most of all where that element is among its competing phases.", "A non-collinear magnetic order, of which none was calculated, may be lower.", "r²SCAN can give a metal moments that are too large, or that the real one lacks, and can choose the wrong order."], "caution": "Some of these results are doubtful; see the notes after them.", "structure": {"cell": {"a": 4.11, "c": 20.354}, "sites": [["Mn", "3a", 0, 0, 0], ["Co", "6c", 0, 0, 0.2516], ["Ni", "3b", 0, 0, 0.5], ["Ga", "6c", 0, 0, 0.1282], ["Ga", "6c", 0, 0, 0.3792]], "relaxed_in": "r²SCAN", "starting_structure": "a calculated one from the Alexandria database"}, "values": {"sites": {"Mn": {"Vzz_1e21_V_per_m2": -0.64, "asymmetry": 0.0, "isotope": "55Mn", "quadrupole_coupling_size_MHz": 5.08, "highest_NQR_line_MHz": 1.52}, "Co": {"Vzz_1e21_V_per_m2": 0.64, "asymmetry": 0.0, "isotope": "59Co", "quadrupole_coupling_size_MHz": 6.52, "highest_NQR_line_MHz": 1.4}, "Ni": {"Vzz_1e21_V_per_m2": 0.45, "asymmetry": 0.0, "isotope": "61Ni", "quadrupole_coupling_size_MHz": 1.77, "highest_NQR_line_MHz": 0.887}, "Ga1": {"Vzz_1e21_V_per_m2": -0.24, "asymmetry": 0.0, "Vzz_axis": "along c (along its bonds to Co and Mn)", "isotope": "69Ga", "quadrupole_coupling_size_MHz": 0.982, "highest_NQR_line_MHz": 0.491}, "Ga2": {"Vzz_1e21_V_per_m2": 1.59, "asymmetry": 0.0, "Vzz_axis": "along c (along its bonds to Co and Ni)", "isotope": "69Ga", "quadrupole_coupling_size_MHz": 6.56, "highest_NQR_line_MHz": 3.28}}}, "ground_state": {"method": "r²SCAN", "program": "our DFT code", "energy_above_hull_meV_per_atom": 102, "magnetic_order": "ferromagnetic"}, "notes_on_the_results": {"notes": ["By Löwdin's projections, Ga1's p orbital along the axis of Vzz holds 0.83 electrons, and the two across it 0.82 each on average; Ga2's p orbital along the axis of Vzz holds 0.82 electrons, and the two across it 0.85 each on average. These counts move charge from anions to cations, so they compare only between sites with like neighbours, and to about 0.03 electron. In our tests an imbalance of under 0.2 electron followed the gradient poorly.", "At Mn, Co and Ni, a coarser mesh of k-points may change the gradient by up to a quarter, or by 0.04 × 10²¹ V/m² where it is small."]}, "run_times": {"this_property": ["Our DFT code, r²SCAN single point with electric field gradients, 2 runs (8 atoms, spin-polarised): 71 s (2,048 k-points) and 2.0 min (4,000 k-points) on 16 vCPUs (Intel Xeon).", "Our DFT code, r²SCAN single point (8 atoms, 864 k-points, spin-polarised): 2.4 min on 4 vCPUs (Intel Xeon).", "Together these used 61 vCPU-minutes."]}}